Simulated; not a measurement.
{"formula": "Ca2TiVO6", "space_group": "P2_1/m", "property": "electric field gradients and quadrupole couplings", "method": {"name": "r²SCAN+U (U = 1.4 eV on Ti and 1 eV on V)", "program": "dft", "known_error": "In our tests on 74 crystals, none a known magnet or with a U, 83 quadrupole couplings lay typically 10% from the measured ones, but small ones can be far off, and in four salts with nearly degenerate d orbitals Fe's Mössbauer splittings were mostly 1.6 to 3 times too large."}, "notes": ["The gradients are for atoms at rest. Vzz is the tensor's principal value of largest size. A coupling is the size of eQVzz/h, for the isotope's tabulated quadrupole moment Q (Stone, IAEA, INDC(NDS)-0833, 2021). A site's number counts its element's sites in the structure's order.", "The gradients are those of the magnetic state, whose order, uneven filling of the orbitals or slight distortion can give a site a gradient or an asymmetry that the structure's symmetry forbids. Where it makes a site's atoms differ, the largest is given. An NQR line leaves out the hyperfine field of that order, which would split it.", "The remaining notes are on the crystal's structure and ground state.", "r²SCAN+U can choose the wrong magnetic order, or give one to a crystal that really has none.", "A U can give moments to a compound with one d electron that really has none, as it does the metal SrVO₃, and VO₂, whose ions really pair."], "caution": "Some of these results are doubtful; see the notes after them.", "structure": {"cell": {"a": 5.316, "b": 7.618, "c": 5.424, "beta": 90.95}, "sites": [["Ca", "2e", 0.0092, 0.25, 0.5408], ["Ca", "2e", 0.4949, 0.25, 0.0423], ["Ti", "2a", 0, 0, 0], ["V", "2d", 0.5, 0, 0.5], ["O", "2e", 0.5736, 0.25, 0.4828], ["O", "2e", 0.9264, 0.25, 0.9787], ["O", "4f", 0.2167, 0.04, 0.2948], ["O", "4f", 0.2884, 0.0372, 0.7915]], "relaxed_in": "r²SCAN+U (U = 1.4 eV on Ti and 1 eV on V)", "starting_structure": "a calculated one from the Open Quantum Materials Database"}, "values": {"sites": {"Ca1": {"Vzz_1e21_V_per_m2": -2.1, "asymmetry": 0.15, "isotope": "43Ca", "quadrupole_coupling_size_MHz": 2.07, "highest_NQR_line_MHz": 0.444}, "Ca2": {"Vzz_1e21_V_per_m2": -2.11, "asymmetry": 0.62, "isotope": "43Ca", "quadrupole_coupling_size_MHz": 2.08, "highest_NQR_line_MHz": 0.427}, "Ti": {"Vzz_1e21_V_per_m2": 2.66, "asymmetry": 0.44, "isotope": "49Ti", "quadrupole_coupling_size_MHz": 15.9, "highest_NQR_line_MHz": 3.33}, "V": {"Vzz_1e21_V_per_m2": 7.18, "asymmetry": 0.38, "Vzz_axis": "at 25° to its shortest bond (to O)", "isotope": "51V", "quadrupole_coupling_size_MHz": 9.03, "highest_NQR_line_MHz": 1.91}, "O1": {"Vzz_1e21_V_per_m2": 4.45, "asymmetry": 0.69, "isotope": "17O", "quadrupole_coupling_size_MHz": 2.75, "highest_NQR_line_MHz": 0.767}, "O2": {"Vzz_1e21_V_per_m2": 1.94, "asymmetry": 0.66, "isotope": "17O", "quadrupole_coupling_size_MHz": 1.2, "highest_NQR_line_MHz": 0.337}, "O3": {"Vzz_1e21_V_per_m2": 2.52, "asymmetry": 0.54, "isotope": "17O", "quadrupole_coupling_size_MHz": 1.56, "highest_NQR_line_MHz": 0.445}, "O4": {"Vzz_1e21_V_per_m2": 3.21, "asymmetry": 0.97, "isotope": "17O", "quadrupole_coupling_size_MHz": 1.99, "highest_NQR_line_MHz": 0.528}}}, "ground_state": {"method": "r²SCAN+U", "program": "dft", "energy_above_hull_meV_per_atom": 10, "magnetic_order": "antiferromagnetic"}, "notes_on_the_results": {"notes": ["By Löwdin's projections, V's d orbitals hold 3.15 electrons, and dxy + dx²−y² − (dxz + dyz)/2 − dz² is +0.60, with z along the axis of Vzz. These counts move charge from anions to cations, so they compare only between sites with like neighbours, and to about 0.03 electron. A positive imbalance makes Vzz more positive, but uneven p orbitals, which aren't counted, often outweigh it.", "Where the asymmetry is near 1, Vzz's sign and axis say little.", "The remaining notes are on the crystal's structure and ground state.", "The electrons with a U may settle in several states, and this is the lowest that a search found in this cell."]}, "run_times": {"this_property": ["r²SCAN+U single point with electric field gradients (20 atoms, 200 k-points, spin-polarised): 66 s on 16 vCPUs (AMD EPYC).", "r²SCAN+U single point (20 atoms, 200 k-points, spin-polarised): 74 s on 16 vCPUs (AMD EPYC).", "Together these used 37 vCPU-minutes."]}}